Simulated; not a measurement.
{"subject": "InGaZnO₄ with Ta on 11.1% of the In sites (1.4×10²¹ cm⁻³)", "series": ["Dopants on 11.1% of the In sites of InGaZnO₄ (1.4×10²¹ cm⁻³)", "Ta on In in InGaZnO₄"], "host": {"name": "InGaZnO₄", "space_group": "R3m", "conventional_vectors_ang": {"a": [-1.655, 2.867, 0.0], "b": [3.311, 0.0, 0.0], "c": [0.0, 0.0, -25.765]}, "about": "Its lattice was relaxed beforehand in our DFT code, with r²SCAN. It's a crystal with its Ga and Zn in separate layers. Real IGZO has those mixed, and in transistors is mostly amorphous.", "conduction_edge_at": "Γ", "valence_edge_at": "0.33 of the way from Γ to Z"}, "cell": {"about": "One neutral dopant in a periodic cell with the undoped lattice, so the dopants form an ordered array, all of them substitutional, with no pairs, clusters or compensating defects. It doesn't show whether so much can be dissolved, or how much of it would be active in a real sample. In particular, one neutral dopant can't form a negative DX centre by taking another's electron.", "formula": "Zn9In8Ga9O36Ta", "nearest_dopants_apart_ang": 9.9, "vectors_ang": [[-4.966, 8.601, 0.0], [9.932, 0.0, 0.0], [4.966, -0.956, -8.588]]}, "structure": {"method": "r²SCAN in VASP 6.6.1 (our patched build), on a k-mesh of 3×3×3, through Γ, with our own optimiser. PBEsol first relaxed 6 starts with no symmetry in a cell of 63 atoms: the dopant on its site, with its neighbours moved out or in, with a bond broken in either of two ways, and shaken. r²SCAN then relaxed the lowest few there, each with the symmetry that it nearly had, and the best once more with no symmetry and a bond stretched. That search was repeated in a cell of 28 atoms, where free electrons cost more, and its best form, if new, was tried too. A form with less symmetry is taken only if it's lower by about 0.03 eV. In r²SCAN, a dopant whose valence differs from the replaced atom's began with a moment, and unless one is given lost it, or was lower without it. A hybrid's own relaxation, which wasn't run, might trap a carrier that this leaves free.", "known_error": "The search can miss a lower form for a dopant with two or more spare electrons. ", "site": "In site, beside 6 O", "point_group": "m", "dopant's_move_ang": 0.04, "bonds_ang": ["O 1.999", "O 2.003", "O 2.003", "O 2.041", "O 2.041", "O 2.052"], "the_replaced_atom's_bonds_ang": ["O 2.185", "O 2.185", "O 2.185", "O 2.191", "O 2.191", "O 2.191"], "atoms_near_the_dopant_ang": ["Ta 0.000 0.000 0.000", "O 0.000 -1.716 1.025", "O 1.496 0.875 1.004", "O -1.496 0.875 1.004", "O 1.494 -0.860 -1.093", "O -1.494 -0.860 -1.093", "O 0.000 1.734 -1.098", "O 0.000 0.000 -3.206", "In 1.668 -2.877 -0.058", "In -1.668 -2.877 -0.058", "In 3.329 0.004 -0.056", "In -3.329 0.004 -0.056", "In -1.658 2.893 -0.061", "In 1.658 2.893 -0.061", "Zn 1.643 0.968 3.005", "Zn -1.643 0.968 3.005", "O 0.000 0.028 3.576", "Zn 0.000 -1.893 3.045", "Ga 1.644 -0.945 -3.114", "Ga -1.644 -0.945 -3.114", "Ga 0.000 1.904 -3.111", "O 3.276 -1.885 0.986", "O -3.276 -1.885 0.986", "O 0.000 3.788 1.005", "O 0.000 -3.788 -1.081", "O 3.287 1.904 -1.079", "O -3.287 1.904 -1.079"], "notes": ["This cell's shape keeps only a mirror of the crystal's symmetry."]}, "lattice_strain": {"method": "r²SCAN in VASP 6.6.1 (our patched build): the doped cell's stress, less the undoped cell's and corrected for the plane waves' cutoff and the forces left on its atoms, over the host's stiffness. This is the strain that would free the cell, to first order, averaged over the dopant's orientations. It includes the free carriers' own effect. The bands below are at the undoped lattice, and the gap's further change is the undoped host's under this strain, in r²SCAN.", "known_error": "Against measured lattices, for 17 dopants in Si, Ge, diamond, GaAs, GaSb and two oxides, the median error in the strain over the dopants' density was 0.25 Å³, or 9%, with every sign right, which passed our check. In those oxides, Nb's in SrTiO₃ was 1% too large, and Sn's in In₂O₃ 37% too small. It has no layered host.", "mean_linear_strain_percent": 0.307, "by_axis_percent": {"across c": 0.252, "along c": 0.419}, "linear_strain_over_the_dopants'_density_ang3": 2.25, "gap's_further_change_eV": -0.038}, "bands": {"method": "Each method is a self-consistent run in VASP 6.6.1 (our patched build) on the structure above, with a Gaussian smearing of 0.08 eV and no spin–orbit coupling. Our own script unfolds its orbitals by projecting them on the host's Bloch states. A doped cell's band edge is where most of the weight of the host's edge state has gone, so the dopant's own states may lie in the gap beyond it. Where the dopant splits degenerate states, an edge or valley is the mean of those that fold onto one k-point of the cell. Changes are from the same cell with no dopant, and an edge's own shift is against the mean potential at the cores of the host's atoms beyond the dopant's neighbours. A share on an atom is that of the weight within all the atoms' spheres. Carriers count as free where over half of their orbital (or 35%, if that gives a whole number of them) lies on the host's few states nearest the edge, or nearly all on its nearest dozen, and the edge itself holds some. Two filled orbitals that share one such state evenly count as one. The plane waves reach 430 eV, with the PAW files Ga_d_GW, In_d_GW, O_GW, Ta_pv and Zn_GW. The undoped host's Fermi surface for that many carriers comes from fine k-meshes of its primitive cell, in the same method, at 0 K, and gives the rigid bands' values. The unfolded band's shift and slope at 2 pairs of k-points then give the values with the dopant, and those with the same carriers in a uniform background in its place. Those points lie away from the array's Bragg planes, on HSE06's surface for the nearest of 0.5, 1, 2 or 3 carriers in the cell. An ordered array also slows an orbital just by mixing in the host's states that it folds nearby, as a random alloy wouldn't. So the slope is divided by that which the same mixture of up to 14 of the nearest would have in the rigid bands. The Fermi level and the edges keep the array's repulsion between those states, except among nearly level ones, whose mean is taken. The optical mass is ne²/ε₀ωp², with ωp unscreened, so a measured plasma edge lies lower by about √ε∞. It has no enhancement by phonons. None of these functionals has the carriers' dynamical screening, which narrows a real doped crystal's gap, and only the hybrid has part of their exchange. The absorption edge is the lowest vertical transition that the carriers don't block, whether or not it's allowed, with no excitons or band tails. The band that holds no carriers is taken to shift as its edge does. The array folds host states near the conduction edge onto each other, and the dopant's self-consistent potential mixes them. The scattering potential is the root-mean-square matrix element between those that first become nearly level, about 1.51 eV from the edge and 0.73 Å⁻¹ apart, times the cell's volume. Where a second band is nearly level at the same wavevector, the mean includes the element with it too, which may be zero by symmetry. In the Born approximation the rate of scattering between them goes as its square. It isn't a mobility, and says nothing of scattering between other states. It's left out where the dopant mixes them strongly with further levels. Levels are from the doped cell's valence edge, and their ranges are over the k-points that were run. The dopant's own are the states with over a quarter of their weight on it, within the energies that were looked at.", "known_error": "The masses missed our check against measured plasma energies: for 10 pairs of host and dopant, HSE06's median error was 32%, and the meta-GGAs' 19 to 34%. In HSE06, Mo in In₂O₃ got no mass, and counts as a miss. P in Ge was within 1%, Sn in In₂O₃ about 10% too light, C in GaAs 45% too heavy, and Nb in SrTiO₃ 65% too light. Two labs' masses for Al in ZnO themselves differ by a factor of 1.8. The rise of the absorption edge, or of the Fermi level over the valence edge, missed our check: for 10 donors in oxides and GaN, HSE06's was always above the measured one, by a median of 0.24 eV, or 82%, and the meta-GGAs' by 0.23 to 0.29 eV. It had the right order in 39 of the 41 pairs of one lab's samples that differ by over 0.05 eV. The gap's narrowing by carriers missed our check: for Si in β-Ga₂O₃ and Zn in GaAs, HSE06 gave only about 12% of that inferred from measurements, and the meta-GGAs about 5%. Which of a dopant's carriers are bound, and its own levels, weren't checked against measurements, and one dopant in a cell can't be a mixture of charge states. Mo on 6.25% of In₂O₃'s In sites has no free electrons here in HSE06, though measured Mo-doped films have 2 to 5×10²⁰ cm⁻³. In our tests on F in ZnO and Al in Si, a cutoff of 620 eV with finer grids moved the meta-GGAs' change of gap, Fermi level and mass by at most 1%. For Al in 54 atoms of Si, a finer k-mesh moved HSE06's by 3%, 1% and under 1%. The array's shape matters. For 147 dopants in two shapes of cell, scaled to one concentration, r²SCAN's change of gap differed by a median of 0.012 eV (28% of it), and for one in ten by over 0.04 eV, or more than its own size. Between two shapes of cell, for 120 donors and acceptors in r²SCAN, the dopant's effect on the Fermi level differed by a median of 0.006 eV (2% of its depth), and for one in ten by over 0.04 eV (9%). Its effect on the mass differed by under 4% of the mass for nine in ten. ", "HSE06, a screened hybrid": {"k_mesh": "2×2×2, shifted off Γ", "spin": "It was run without spin.", "outcome": "Each dopant gives 2 free electrons to the host's conduction band, or 2.7×10²¹ cm⁻³.", "undoped_gap_eV": 2.995, "gap_change_eV": -0.238, "conduction_edge": {"shift_eV": -0.232, "weight_kept_percent": 97, "on_the_dopant_percent": 2.1}, "valence_edge": {"shift_eV": 0.006, "weight_kept_percent": 98, "on_the_dopant_percent": 0.1}, "free_electrons": {"with_the_dopant": {"fermi_level_above_the_conduction_edge_eV": 1.825, "fermi_level_above_the_valence_edge_eV": 4.582, "absorption_edge's_rise_eV": 1.589, "optical_mass_in_electron_masses": 0.895, "unscreened_plasma_energy_eV": 2.05}, "undoped_in_a_uniform_background": {"gap_change_eV": -0.2, "fermi_level_above_the_conduction_edge_eV": 2.001, "absorption_edge's_rise_eV": 1.803, "optical_mass_in_electron_masses": 0.591, "unscreened_plasma_energy_eV": 2.52}, "undoped_with_rigid_bands": {"fermi_level_above_the_conduction_edge_eV": 1.896, "absorption_edge's_rise_eV": 1.898, "optical_mass_in_electron_masses": 0.617, "optical_mass_by_axis": {"across c": 0.513}, "unscreened_plasma_energy_eV": 2.47, "states_at_the_fermi_level_per_eV_cm3": 3e+21}}, "band_at_the_fermi_surface": {"slope_over_the_undoped_band's": 0.69, "at_each_pair_of_k_points": [0.5, 0.84], "with_only_the_seven_nearest_put_down_to_the_array": 0.68, "with_the_array's_own_slowing": 0.61, "weight_kept_percent": 64, "on_the_dopant_percent": 18.0, "mostly_in_its_shell": "d", "on_the_replaced_atom_when_undoped_percent": 1.9}, "scattering_potential_for_electrons_eV_ang3": 37.0, "dopant's_own_levels": [{"shell": "d", "lies": "in the conduction band", "mean_eV": 5.03, "range_eV": [4.75, 5.44], "filled_percent": 0, "on_the_dopant_percent": 57}], "energies_looked_at_eV": [-1.1, 6.3], "notes": ["The mass with the dopant is rough, and may change much with the cell, since the band keeps only 64% of its weight at the sampled k-points."]}, "r²SCAN, a meta-GGA": {"k_mesh": "5×5×5, through Γ", "spin": "It was run without spin.", "undoped_gap_eV": 1.749, "gap_change_eV": -0.045, "conduction_edge": {"shift_eV": -0.02, "weight_kept_percent": 98, "on_the_dopant_percent": 1.7}, "valence_edge": {"shift_eV": 0.025, "weight_kept_percent": 98, "on_the_dopant_percent": 0.1}, "gap_between_the_cell's_filled_and_empty_bands_at_the_k_points_run_eV": -0.267, "scattering_potential_for_electrons_eV_ang3": 29.0, "dopant's_own_levels": [{"shell": "d", "lies": "in the conduction band", "mean_eV": 3.68, "range_eV": [3.37, 4.2], "filled_percent": 0, "on_the_dopant_percent": 59}], "energies_looked_at_eV": [-1.2, 5.2], "notes": ["The cell's own gap is negative, as its filled and empty bands overlap."]}, "TASK, a meta-GGA made for band gaps": {"k_mesh": "5×5×5, through Γ", "spin": "It was run without spin.", "undoped_gap_eV": 2.671, "gap_change_eV": -0.089, "conduction_edge": {"shift_eV": -0.07, "weight_kept_percent": 98, "on_the_dopant_percent": 2.1}, "valence_edge": {"shift_eV": 0.019, "weight_kept_percent": 98, "on_the_dopant_percent": 0.0}, "gap_between_the_cell's_filled_and_empty_bands_at_the_k_points_run_eV": -0.179, "scattering_potential_for_electrons_eV_ang3": 31.0, "dopant's_own_levels": [{"shell": "d", "lies": "in the conduction band", "mean_eV": 4.18, "range_eV": [3.74, 4.32], "filled_percent": 17, "on_the_dopant_percent": 59}, {"shell": "d", "lies": "in the conduction band", "mean_eV": 4.5, "range_eV": [4.29, 5.02], "filled_percent": 0, "on_the_dopant_percent": 62}], "energies_looked_at_eV": [-1.2, 6.1], "notes": ["The cell's own gap is negative, as its filled and empty bands overlap."]}, "LAK, a meta-GGA made for gaps and bonding": {"k_mesh": "5×5×5, through Γ", "spin": "It was run without spin.", "undoped_gap_eV": 1.981, "gap_change_eV": -0.033, "conduction_edge": {"shift_eV": -0.007, "weight_kept_percent": 98, "on_the_dopant_percent": 1.8}, "valence_edge": {"shift_eV": 0.026, "weight_kept_percent": 98, "on_the_dopant_percent": 0.0}, "gap_between_the_cell's_filled_and_empty_bands_at_the_k_points_run_eV": -0.26, "scattering_potential_for_electrons_eV_ang3": 30.0, "dopant's_own_levels": [{"shell": "d", "lies": "in the conduction band", "mean_eV": 3.7, "range_eV": [3.44, 3.79], "filled_percent": 7, "on_the_dopant_percent": 58}, {"shell": "d", "lies": "in the conduction band", "mean_eV": 3.94, "range_eV": [3.78, 4.41], "filled_percent": 0, "on_the_dopant_percent": 61}], "energies_looked_at_eV": [-1.2, 5.4], "notes": ["The cell's own gap is negative, as its filled and empty bands overlap."]}}, "run_times": ["PBEsol relaxation of a doped cell in VASP, 12 runs (28 to 63 atoms): 172 to 1,301 s each on 8 vCPUs (AMD EPYC, Intel Xeon).", "r²SCAN relaxation of a doped cell in VASP, 8 runs (28 to 63 atoms): 985 to 9,919 s each on 32 vCPUs (AMD EPYC, Intel Xeon).", "r²SCAN relaxation of a doped cell in VASP, 2 runs (28 atoms): 3,634 to 4,421 s each on 16 vCPUs (AMD EPYC).", "r²SCAN bands of the doped cell in VASP (63 atoms): 2,716 s on 32 vCPUs (AMD EPYC).", "r²SCAN stress of the doped cell in VASP (63 atoms): 3,656 s on 32 vCPUs (AMD EPYC).", "r²SCAN stress of the undoped cell in VASP (63 atoms): 3,792 s on 32 vCPUs (AMD EPYC).", "r²SCAN bands of the undoped cell in VASP (63 atoms): 1,882 s on 32 vCPUs (AMD EPYC).", "r²SCAN bands of the undoped cell with carriers in a uniform background in VASP (63 atoms): 2,279 s on 32 vCPUs (AMD EPYC).", "TASK bands of the doped cell in VASP (63 atoms): 7,056 s on 32 vCPUs (Intel Xeon).", "TASK bands of the undoped cell in VASP (63 atoms): 5,241 s on 32 vCPUs (AMD EPYC).", "TASK bands of the undoped cell with carriers in a uniform background in VASP (63 atoms): 2,999 s on 32 vCPUs (AMD EPYC).", "LAK bands of the doped cell in VASP (63 atoms): 2,454 s on 32 vCPUs (AMD EPYC).", "LAK bands of the undoped cell in VASP (63 atoms): 2,930 s on 32 vCPUs (AMD EPYC).", "LAK bands of the undoped cell with carriers in a uniform background in VASP (63 atoms): 2,734 s on 32 vCPUs (AMD EPYC).", "HSE06 bands of the doped cell in VASP (63 atoms): 7,922 s on 32 vCPUs (AMD EPYC).", "HSE06 bands of the undoped cell in VASP (63 atoms): 8,267 s on 32 vCPUs (AMD EPYC).", "HSE06 bands of the undoped cell with carriers in a uniform background in VASP (63 atoms): 8,188 s on 32 vCPUs (Intel Xeon)."]}